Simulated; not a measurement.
{"step": "Ti(Cp)* → Ti(cyclo[CCHCHCHCH])* + H*", "abbreviations": {"Cp": "cyclopentadienyl, C5H5"}, "face": "γ-TiAl(110)", "about": "Part of a network of reactions for the thermal atomic layer deposition of TiAl on itself. The slab was cut from the crystal at rev-vdW-DF2's lattice (a = 2.808, c = 4.064 Å), and is 8.4 Å thick, with its lowest 57% of atoms held and Al outermost. Its indices are those of the usual four-atom cell, whose a is √2 times that one. In rev-vdW-DF2 it had the lowest surface energy, by only 1 to 3%, of 8 endings of 5 low-index faces that aren't polar, each in its smallest cell, at chemical potentials midway between those of the film's equilibria with its two neighbouring solids. In rev-vdW-DF2's tests of this slab with Cl, CO and an adatom, a finer k-mesh than the energies' moved an energy of adsorption by up to 0.02 eV (1.3%), a wider cell (where the site was the same) by 0.02 eV (1.4%), and more held layers by 0.09 eV (6.0%), where the percentages are of those energies' mean size. The film is taken to be this form of the crystal, though it may grow in another, or be amorphous. The clean slab has no moment in rev-vdW-DF2, but r²SCAN+rVV10 has a magnetic state that is 5 meV an atom lower, which isn't used.", "method": "Plane-wave PAW DFT in our DFT code. rev-vdW-DF2 made the structures and vibrations, from starts that learned potentials proposed, and r²SCAN+rVV10, optB88-vdW and RPBE are single points on those structures. optB88-vdW is close kin to rev-vdW-DF2, so their agreement shows little, and RPBE has no dispersion, so it binds large fragments too weakly. A star marks what is adsorbed. Each fragment is alone in its cell on a clean face, where a film that grows is crowded and rough. Energies are electronic, with no zero-point energy unless they say so. The slab is Al48Ti36, with its lowest 48 atoms held, in a cell of 1.37 nm² by 25 Å, with a dipole correction. Its k-mesh is 2×2 shifted for structures and 3×3 for energies, which are extrapolated from a Gaussian smearing of 0.2 eV. Each energy had a search for lower electronic states. rev-vdW-DF2's also tested for a magnet, and the other methods have spin only where it found one. Wavenumbers are with the slab held still, so by the reduced mass the stretch of a bond to one of its atoms is too low, by up to about half where that atom is much the lighter. Reactants and products are each at their lowest found, and apart, from runs that aren't among those timed here. Atoms count as bonded within 1.22 times the sum of their covalent radii plus 0.1 Å, and hollows of different stacking aren't told apart.", "search": "The learned potential PET-MAD began 18 scans and 40 guesses with the bonds half made, and refined the lowest, which it also tried at 24 other places. Another learned potential climbed from 32 copies of the lowest tops. DFT tried 3 of the lowest paths, and a lower one may exist. Moves between sites and conformers are taken to be faster than the step. One calculator jumped between all these structures, which is the likely cause of any warning on its trajectory's energy.", "known_errors": ["Against 15 barriers of small molecules on Ru, Rh, Ir and NiAl, derived from measurements (three are those of functionals that match molecular beams, one of them RPBE), the mean absolute error was 0.41 eV (46% of the mean size) in rev-vdW-DF2, 0.50 (55%) in r²SCAN+rVV10, 0.35 (39%) in optB88-vdW and 0.16 (18%) in RPBE. On average rev-vdW-DF2 put the 7 from the gas 0.56 eV (77%) too low, the 5 splittings on the surface 0.29 eV (31%) too low and the 3 recombinations 0.28 eV (22%) too high. In rev-vdW-DF2, 29 differences between them of over 0.2 eV (0.87 on average) were 58% off, and 86% had the right sign. So rev-vdW-DF2 missed our pass mark (0.2 eV and 25%, with differences under 50% off and 85% right in sign). RPBE met it. Trends between faces are barely tested. No measured case had a halogen, a precursor or a large ligand, or was on Mo or a silicide.", "In all 26 whole reactions that were checked against tabulated enthalpies (of metal halides, carbonyls and RuO₄), all four methods put the way from the gaseous precursor to the film too far uphill, by a mean 1.6 to 1.9 eV a molecule (47% to 57% of the mean size). Their spread doesn't show this error, and how it's shared among the steps is unknown.", "A random 162 steps were searched again on PET-MAD alone, about three times as hard and from another seed. In rev-vdW-DF2 its top was over 0.1 eV lower (about 14% of a typical barrier) in 24, and that much higher in 11. Only 10 of the lower ones were converged saddles that lead to the products, and those were at most 0.5 eV lower.", "As a test of the program alone, VASP made r²SCAN+rVV10 single points on the same structures for 1099 steps of smaller fragments without spin. Its barriers differed from our DFT code's by a mean 0.004 eV (0.6% of their mean size), and by at most 0.03."], "outcome": "The top is a saddle that was converged on DFT's forces, with a negative curvature along its mode. DFT relaxations from its two sides gave the structures before and after it. Those could stop at 0.05 eV/Å, so either may be a shelf and no true minimum.", "top_above_the_reactants_eV": {"rev-vdW-DF2": 1.67, "r²SCAN+rVV10": 1.79, "optB88-vdW": 1.8, "RPBE": 2.06, "range": "0.39 eV, 21% of their mean size (0.13 eV without RPBE)"}, "reaction_energy_eV": {"rev-vdW-DF2": 0.28, "r²SCAN+rVV10": 0.26, "optB88-vdW": 0.29, "RPBE": 0.52, "range": "0.26 eV, 77% of their mean size (0.03 eV without RPBE)", "signs": "agree"}, "rates": {"about": "By transition-state theory, at kT/h over the highest in free energy of the top and the two sides, with no tunnelling, diffusion or count of equivalent paths. Where two fragments meet, a constant is per site, and is to be multiplied by both coverages. The adsorbate's atoms vibrate harmonically on a rigid slab, with imaginary modes and those under 50 cm⁻¹ raised to that, which understates the entropy of what is loosely bound.", "°C": [200, 300, 400], "forward": {"rev-vdW-DF2_zero_point_change_to_the_top_eV": -0.21, "rev-vdW-DF2_prefactor_over_the_top_at_300_°C_per_s": "1.1e+12", "log10_rate_constant_per_s": {"rev-vdW-DF2": [-3.5, -0.7, 1.2], "r²SCAN+rVV10": [-4.9, -1.9, 0.3], "optB88-vdW": [-4.9, -1.9, 0.2], "RPBE": [-7.7, -4.2, -1.7], "range": [4.2, 3.5, 2.9], "range_without_RPBE": [1.4, 1.2, 1.0]}}, "backward": {"rev-vdW-DF2_zero_point_change_to_the_top_eV": -0.09, "rev-vdW-DF2_prefactor_over_the_top_at_300_°C_per_s": "9.4e+12", "log10_rate_constant_per_s": {"rev-vdW-DF2": [-1.0, 1.5, 3.3], "r²SCAN+rVV10": [-2.5, 0.3, 2.2], "optB88-vdW": [-2.2, 0.5, 2.4], "RPBE": [-2.6, 0.2, 2.2], "range": [1.6, 1.3, 1.1], "range_without_RPBE": [1.5, 1.2, 1.1]}}}, "in_rev-vdW-DF2": {"apart": {"Ti(Cp)*": "Ti to 4 Al and 1 Ti", "Ti(cyclo[CCHCHCHCH])*": "Ti to 4 Al and 1 Ti; C to 1 Al", "H*": "H to 1 Al and 2 Ti"}, "along_the_path": {"before": {"eV_against_the_top_on_the_structures_mesh": -1.67, "parting_C8–H9_Å": 1.09, "bonded": "Ti to 4 Al and 1 Ti"}, "top": {"eV_against_the_top_on_the_structures_mesh": 0.0, "parting_C8–H9_Å": 1.62, "bonded": "Ti to 4 Al and 2 Ti; C to 1 Ti; H to 1 Al and 1 Ti; C to 1 Al"}, "after": {"eV_against_the_top_on_the_structures_mesh": -0.63, "parting_C8–H9_Å": 2.58, "bonded": "Ti to 4 Al and 2 Ti; C to 1 Ti; H to 1 Al and 2 Ti; C to 1 Al"}}, "at_the_top": {"bonds_to_the_slab_Å": {"Ti1–Ti(s)": [2.58, 3.12], "Ti1–Al(s)": [2.73, 2.74, 2.9, 2.9], "C8–Ti(s)": [2.32], "H9–Ti(s)": [1.87], "H9–Al(s)": [1.97], "C10–Al(s)": [2.54]}, "own_bonds_Å": {"Ti1–C2": 2.4, "Ti1–C4": 2.4, "C2–C4": 1.41, "Ti1–C6": 2.32, "C4–C6": 1.43, "Ti1–C8": 2.22, "C6–C8": 1.45, "Ti1–C10": 2.31, "C2–C10": 1.43, "C8–C10": 1.45}, "bader_charge_e": -0.64, "bader_charges_e": {"Ti1": 0.91, "C2": -0.14, "C4": -0.14, "C6": -0.24, "C8": -0.43, "C10": -0.29}, "work_function_eV": {"clean": 4.29, "with_it": 3.85}, "d_band_centre_of_the_bonded_atoms_when_clean_eV": 1.13, "largest_move_of_a_slab_atom_Å": 0.61, "wavenumbers_cm-1": "1093i 72 88 153 166 193 200 292 306 389 570 593 628 757 759 772 814 830 854 965 1012 1039 1081 1129 1253 1293 1359 1373 1399 3016 3059 3115 3130", "structure_Å": "Ti1 0.00 0.00 1.13; C2 -0.80 0.70 3.28; H3 -1.42 0.08 3.93; C4 0.61 0.78 3.32; H5 1.27 0.23 4.00; C6 1.03 1.71 2.31; H7 2.04 2.09 2.23; C8 -0.13 2.17 1.57; H9 -0.51 3.54 0.78; C10 -1.26 1.58 2.26; H11 -2.31 1.89 2.16; Ti(s) -0.11 2.50 -0.73; Ti(s) 0.03 -0.20 -1.44; Al(s) 2.13 -1.62 0.02; Al(s) -2.10 -1.66 0.01; Al(s) 2.24 1.11 -0.01; Al(s) -2.29 0.99 0.01; Al(s) -2.25 4.04 0.02"}}, "doubts": ["Some of these results are doubtful; see the notes after them."], "notes_on_the_results": {"doubts": ["Ti(Cp)* has a moment, but r²SCAN+rVV10 would make the whole slab a magnet. So that method ran without spin, and its energy includes rev-vdW-DF2's change with spin, of -0.03 eV."]}, "run_times": ["a search for a fragment's poses with the learned potential PET-MAD (95 atoms): 651 s on 16 vCPUs (AMD EPYC).", "a search for a step's saddles with the learned potential PET-MAD (95 atoms): 1,093 s on 16 vCPUs (AMD EPYC).", "rev-vdW-DF2 search for a saddle and its ends in our DFT code, with the learned potential PET-MAD choosing the steps (95 atoms): 968 s on 16 vCPUs (Intel Xeon).", "rev-vdW-DF2 relaxation of a slab in our DFT code (84 atoms): 24 s on 16 vCPUs (AMD EPYC).", "rev-vdW-DF2 single point on a slab in our DFT code, with a search for lower electronic states, 3 runs (84 to 95 atoms): 22 to 1,022 s each on 16 vCPUs (AMD EPYC, Intel Xeon).", "r²SCAN+rVV10 single point on a slab in our DFT code, with a search for lower electronic states, 2 runs (84 to 95 atoms): 85 to 296 s each on 16 vCPUs (AMD EPYC, Intel Xeon).", "optB88-vdW single point on a slab in our DFT code, with a search for lower electronic states, 2 runs (84 to 95 atoms): 35 to 57 s each on 16 vCPUs (AMD EPYC).", "RPBE single point on a slab in our DFT code, with a search for lower electronic states, 2 runs (84 to 95 atoms): 26 to 39 s each on 16 vCPUs (AMD EPYC).", "searches for saddles and their ends with a learned potential, and not DFT (95 atoms): 6 s on one shared H100.", "rev-vdW-DF2 force constants of an adsorbate by finite differences in our DFT code, 2 runs (95 atoms): 509 to 1,132 s each on 16 vCPUs (Intel Xeon)."]}